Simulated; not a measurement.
{"material": "amorphous SiO₂/largely crystalline HfO₂ with an oxide layer of Te", "family": "dipole layers between amorphous silica and largely crystalline hafnia", "design": {"dopant": "Te", "codopant": null, "share": 50}, "added_cations_1e14_per_cm2": {"Te": 7.26}, "method": "Learned potentials made this structure. NEP89 quenched the two films, and PET-MAD relaxed them, and then, with every mass set to 25 u, melted the middle of the stack at 5000 K, held it at 3200 K for 4.5 ps, cooled it to 1400 K in 9 ps and then to 100 K, and relaxed it. r²SCAN at 500 eV (PAW, Γ point, dipole correction) then relaxed it for up to 12 steps, towards 0.12 eV/Å. Atoms tagged 0 stayed where the potentials put them, and those tagged 2 moved as one body. The undoped stacks' and crystalline oxides' values were calculated beforehand in the DFT code, with the same PAW files. A threshold shift is the vacuum step of a blank, which is the same stack with a layer of HfO₂, less this stack's.", "check_against_measurements": "This method missed its check: for six elements, differences between mean shifts were 0.32 V off, where 0.25 was allowed and predicting no change gives 0.44. That supports a large change's direction, and not its size. The other quantities are unchecked. No measured shift was compared for Te.", "limits": "There is no silicon channel, gate metal or fixed charge, and the layer was put at the interface by hand. The potentials have no explicit long-range electrostatics. PET-MAD's energies favour large dipoles more than r²SCAN's do, so it probably exaggerates differences between layers. The slab's free faces can set its gap. The melt's height is fixed by an assumed volume for each oxide, which the added thickness mostly repeats.", "note": "This is one small glass. Its step scatters from glass to glass by 0.6 to 1.2 V, depending on the layer, so only the mean of many is a prediction. A state's shares are as the DFT code divides it among the atoms, and another division would give other shares.", "zero_of_the_shifts": "The blank only adds HfO₂ to HfO₂, which should shift nothing, yet its vacuum step lies 0.26 ± 0.05 V from that of the stack with no layer, for an unknown cause. So the zero of these shifts is unsure by about that much, and those from the blank were mostly more negative than the measured ones.", "threshold_shift_of_all_cells_V": {"mean": -0.907, "standard_error": 0.072, "cells": 128, "mean_from_the_stack_with_no_layer": -0.642}, "r2SCAN": {"vacuum_step_hafnia_less_silica_eV": -0.565, "slab_gap_eV": 3.101, "highest_filled_state_shares": {"O": 0.76, "Si": 0.01, "Hf": 0.02, "Te": 0.21}, "lowest_empty_state_shares": {"O": 0.45, "Si": 0.0, "Hf": 0.01, "Te": 0.54}, "threshold_shift_V": -1.257, "largest_force_left_eV_per_angstrom": 0.073, "dopants": {"Te": {"effective_coordination_number": 3.27, "oxygen_bond_angstrom": 1.929, "share_of_its_oxygens_on_Si": 0.09, "share_of_its_oxygens_on_Hf": 0.65}}, "Si_O_Si_bridges": 47, "oxygens_on_one_Si": 2, "O_O_bonds": 0}, "structure_from_the_learned_potentials": {"cell_angstrom": [10.5, 10.5, 30.0], "elements": "O O Si O O O O O O Si Si Si Si O O Si O Si O O O Si Si O O Si O O Si O O O O Si O Si Si O O Si O O O O O O O O Si O O O Si O O O O Si Si Si Si O Si Si O O O O O Si O O Hf O O Hf O Hf Hf O O O Hf Hf O O Hf O Hf O Hf O O O Hf O Hf O O O O O Hf O O O O O O O O O O O O O O O O Hf O O Hf Hf O O O Hf O O Hf Hf O O O Hf O O Hf Hf O Hf Hf Hf O Te O Te O Te O Te Te O O O O O Te O O Te O O O O O Te", "tags": "110010010100100011101110111010101001111001101001011001010110000100111010212121212121211122222212111112212222111211112111111211222211222212212122111111111111111111111111", "positions_angstrom": [[1.41, 5.532, 19.125], [4.376, 8.474, 9.874], [0.344, 5.976, 6.194], [9.718, 9.804, 5.382], [4.289, 1.805, 10.002], [4.152, 6.838, 7.881], [7.251, 0.693, 5.267], [9.099, 4.375, 10.52], [0.529, 8.757, 7.501], [6.968, 9.854, 11.373], [0.458, 9.596, 8.873], [3.5, 6.407, 6.454], [6.022, 6.119, 12.839], [6.832, 5.11, 6.744], [0.654, 3.058, 7.926], [5.507, 4.121, 6.612], [6.908, 10.272, 9.796], [9.562, 8.458, 11.102], [7.776, 5.843, 9.057], [6.113, 8.684, 7.886], [1.698, 2.493, 10.162], [5.419, 2.972, 9.586], [8.378, 5.813, 10.592], [4.323, 5.068, 5.997], [0.324, 9.044, 11.997], [1.815, 9.471, 11.425], [3.29, 2.926, 12.201], [5.189, 3.599, 8.12], [0.485, 2.085, 9.2], [5.562, 2.706, 5.74], [5.297, 4.697, 13.207], [8.28, 10.356, 7.47], [8.193, 2.847, 12.226], [6.818, 10.139, 8.153], [4.544, 0.043, 5.35], [2.944, 1.89, 10.979], [4.809, 3.522, 12.258], [5.515, 9.427, 11.938], [9.618, 9.231, 9.682], [5.759, 1.071, 5.904], [3.595, 9.379, 7.501], [4.914, 6.866, 11.916], [7.016, 2.612, 9.82], [9.48, 6.137, 7.124], [2.374, 0.499, 11.625], [8.721, 3.647, 7.474], [3.735, 7.748, 5.492], [1.702, 9.196, 9.832], [0.486, 8.895, 5.867], [9.583, 1.974, 10.019], [9.6, 6.86, 10.868], [1.92, 6.02, 6.672], [4.563, 8.34, 8.305], [4.805, 5.538, 19.074], [1.916, 9.595, 5.422], [5.147, 4.061, 10.757], [0.292, 7.362, 5.298], [4.442, 8.31, 11.465], [7.185, 1.888, 13.036], [8.717, 0.44, 5.998], [3.476, 9.358, 5.872], [0.119, 4.393, 5.715], [10.071, 3.192, 6.709], [8.422, 2.923, 10.613], [9.642, 1.796, 5.997], [0.574, 0.648, 8.497], [2.963, 8.556, 12.088], [1.349, 8.032, 18.907], [5.643, 2.208, 12.734], [8.234, 5.179, 7.611], [7.311, 5.9, 11.819], [5.866, 0.78, 7.5], [6.624, 5.885, 23.207], [4.872, 8.062, 19.147], [4.875, 6.998, 22.916], [6.501, 6.816, 19.213], [6.623, 4.512, 24.679], [4.878, 4.214, 20.614], [1.377, 3.221, 24.307], [6.646, 0.343, 21.106], [3.126, 4.512, 24.678], [4.955, 0.324, 19.187], [8.376, 8.471, 24.303], [3.257, 1.558, 19.354], [1.378, 9.726, 22.72], [10.067, 8.303, 20.613], [8.319, 4.291, 20.618], [6.879, 1.582, 17.25], [3.124, 5.885, 23.204], [3.125, 9.762, 24.679], [10.125, 0.638, 23.203], [10.125, 4.514, 24.679], [3.125, 2.071, 24.733], [6.625, 7.321, 24.732], [3.153, 6.879, 19.31], [1.377, 4.476, 22.723], [1.411, 9.453, 20.513], [10.123, 5.568, 21.021], [6.159, 6.771, 17.098], [1.024, 8.057, 15.502], [10.498, 4.72, 14.73], [8.373, 4.476, 22.724], [8.376, 3.221, 24.306], [8.177, 0.194, 19.092], [10.125, 2.073, 24.731], [3.124, 7.321, 24.729], [4.875, 1.75, 22.916], [10.125, 7.324, 24.731], [8.256, 8.15, 18.643], [3.987, 5.515, 15.502], [2.372, 3.3, 15.439], [8.374, 9.726, 22.719], [9.67, 2.615, 16.415], [8.373, 2.848, 19.077], [1.963, 10.468, 18.81], [3.105, 0.353, 21.07], [8.375, 7.0, 22.915], [3.168, 3.055, 20.825], [6.568, 5.615, 21.021], [6.592, 1.62, 19.412], [3.134, 5.591, 21.066], [4.933, 2.853, 19.035], [10.158, 6.712, 19.216], [6.625, 0.635, 23.206], [10.227, 0.399, 20.908], [1.428, 2.681, 19.104], [10.124, 9.764, 24.672], [1.376, 8.471, 24.303], [4.875, 9.723, 22.722], [1.377, 1.753, 22.916], [8.35, 9.41, 20.626], [1.458, 4.205, 20.624], [4.876, 4.474, 22.721], [6.626, 2.071, 24.732], [6.626, 9.762, 24.678], [4.876, 8.469, 24.305], [6.634, 3.082, 20.872], [8.375, 1.752, 22.915], [3.125, 0.635, 23.207], [1.767, 9.066, 17.113], [1.375, 7.001, 22.914], [4.894, 9.435, 20.624], [10.124, 5.886, 23.207], [4.876, 3.22, 24.305], [8.311, 5.664, 19.145], [7.323, 3.023, 16.221], [8.619, 8.287, 15.697], [4.81, 7.217, 15.87], [10.082, 6.425, 17.172], [8.409, 9.488, 17.216], [10.228, 9.69, 17.497], [10.114, 1.773, 19.297], [0.382, 2.95, 14.999], [3.658, 9.698, 16.429], [8.064, 8.693, 11.643], [3.063, 8.311, 20.812], [6.715, 8.276, 20.744], [1.48, 0.43, 15.812], [10.009, 6.946, 15.383], [7.524, 1.965, 14.624], [5.314, 3.26, 15.798], [3.289, 0.835, 15.581], [7.501, 0.454, 12.417], [6.266, 6.816, 14.256], [10.126, 3.062, 20.768], [3.488, 1.835, 17.2], [3.164, 7.361, 17.271], [3.768, 3.958, 16.686]]}, "structure_after_r2SCAN": {"cell_angstrom": [10.5, 10.5, 30.0], "elements": "O O Si O O O O O O Si Si Si Si O O Si O Si O O O Si Si O O Si O O Si O O O O Si O Si Si O O Si O O O O O O O O Si O O O Si O O O O Si Si Si Si O Si Si O O O O O Si O O Hf O O Hf O Hf Hf O O O Hf Hf O O Hf O Hf O Hf O O O Hf O Hf O O O O O Hf O O O O O O O O O O O O O O O O Hf O O Hf Hf O O O Hf O O Hf Hf O O O Hf O O Hf Hf O Hf Hf Hf O Te O Te O Te O Te Te O O O O O Te O O Te O O O O O Te", "tags": "110010010100100011101110111010101001111001101001011001010110000100111010212121212121211122222212111112212222111211112111111211222211222212212122111111111111111111111111", "positions_angstrom": [[2.048, 5.683, 19.034], [4.406, 8.477, 9.877], [0.344, 5.976, 6.194], [9.718, 9.804, 5.382], [4.357, 1.778, 9.996], [4.152, 6.838, 7.881], [7.251, 0.693, 5.267], [9.177, 4.396, 10.379], [0.529, 8.757, 7.501], [6.998, 9.896, 11.36], [0.458, 9.596, 8.873], [3.5, 6.407, 6.454], [6.136, 6.113, 12.798], [6.832, 5.11, 6.744], [0.654, 3.058, 7.926], [5.507, 4.121, 6.612], [6.924, 10.29, 9.781], [9.567, 8.471, 11.102], [7.776, 5.88, 9.027], [6.113, 8.684, 7.886], [1.775, 2.486, 10.123], [5.46, 2.964, 9.574], [8.431, 5.817, 10.532], [4.323, 5.068, 5.997], [0.341, 9.054, 11.989], [1.836, 9.463, 11.413], [3.357, 2.896, 12.189], [5.189, 3.599, 8.12], [0.528, 2.084, 9.2], [5.562, 2.706, 5.74], [5.302, 4.752, 13.162], [8.28, 10.356, 7.47], [8.246, 2.943, 12.153], [6.818, 10.139, 8.153], [4.544, 0.043, 5.35], [3.004, 1.87, 10.96], [4.862, 3.539, 12.243], [5.528, 9.525, 11.927], [9.619, 9.246, 9.684], [5.759, 1.071, 5.904], [3.595, 9.379, 7.501], [5.037, 6.957, 11.954], [7.067, 2.635, 9.764], [9.48, 6.137, 7.124], [2.402, 0.49, 11.593], [8.721, 3.647, 7.474], [3.735, 7.748, 5.492], [1.706, 9.182, 9.82], [0.486, 8.895, 5.867], [9.641, 1.975, 10.036], [9.626, 6.878, 10.84], [1.92, 6.02, 6.672], [4.563, 8.34, 8.305], [5.423, 5.677, 18.982], [1.916, 9.595, 5.422], [5.178, 4.058, 10.732], [0.292, 7.362, 5.298], [4.492, 8.359, 11.472], [7.3, 1.95, 12.986], [8.717, 0.44, 5.998], [3.476, 9.358, 5.872], [0.119, 4.393, 5.715], [10.071, 3.192, 6.709], [8.475, 2.959, 10.548], [9.642, 1.796, 5.997], [0.574, 0.648, 8.497], [2.995, 8.555, 12.067], [1.971, 8.188, 18.831], [5.743, 2.264, 12.742], [8.234, 5.179, 7.611], [7.355, 5.823, 11.732], [5.866, 0.78, 7.5], [7.261, 6.026, 23.114], [5.508, 8.203, 19.07], [5.512, 7.139, 22.823], [7.126, 6.949, 19.11], [7.26, 4.653, 24.586], [5.51, 4.356, 20.527], [2.014, 3.362, 24.214], [7.289, 0.484, 21.009], [3.763, 4.653, 24.584], [5.574, 0.464, 19.106], [9.012, 8.612, 24.21], [3.885, 1.712, 19.28], [2.015, 9.868, 22.627], [10.675, 8.451, 20.501], [8.954, 4.431, 20.527], [7.42, 1.77, 17.18], [3.761, 6.026, 23.111], [3.762, 9.903, 24.586], [10.762, 0.779, 23.11], [10.762, 4.656, 24.586], [3.762, 2.212, 24.64], [7.262, 7.462, 24.638], [3.784, 7.03, 19.242], [2.014, 4.617, 22.63], [2.033, 9.599, 20.434], [10.764, 5.716, 20.92], [6.725, 6.881, 16.993], [1.661, 8.246, 15.415], [10.962, 4.769, 14.528], [9.01, 4.617, 22.631], [9.012, 3.362, 24.213], [8.771, 0.308, 18.956], [10.762, 2.214, 24.638], [3.761, 7.462, 24.636], [5.512, 1.891, 22.823], [10.762, 7.465, 24.638], [8.853, 8.284, 18.51], [4.404, 5.725, 15.476], [2.88, 3.46, 15.365], [9.01, 9.867, 22.626], [10.142, 2.695, 16.196], [9.017, 2.966, 19.016], [2.554, 10.64, 18.744], [3.733, 0.497, 20.981], [9.012, 7.142, 22.822], [3.791, 3.201, 20.749], [7.202, 5.756, 20.915], [7.212, 1.774, 19.328], [3.764, 5.737, 20.976], [5.559, 2.992, 18.972], [10.791, 6.854, 19.115], [7.262, 0.776, 23.113], [10.845, 0.557, 20.803], [2.044, 2.84, 19.024], [10.761, 9.905, 24.579], [2.013, 8.612, 24.21], [5.512, 9.864, 22.629], [2.014, 1.894, 22.823], [8.962, 9.556, 20.53], [2.087, 4.357, 20.538], [5.513, 4.615, 22.628], [7.263, 2.212, 24.639], [7.263, 9.903, 24.585], [5.512, 8.61, 24.212], [7.271, 3.227, 20.794], [9.012, 1.893, 22.822], [3.762, 0.776, 23.114], [2.358, 9.253, 17.048], [2.012, 7.142, 22.821], [5.527, 9.577, 20.537], [10.761, 6.028, 23.114], [5.513, 3.361, 24.212], [8.952, 5.802, 19.047], [7.759, 3.16, 16.066], [9.267, 8.395, 15.625], [5.35, 7.37, 15.826], [10.78, 6.55, 17.061], [9.014, 9.639, 17.124], [10.824, 9.805, 17.421], [10.754, 1.923, 19.212], [0.885, 3.032, 14.833], [4.246, 9.908, 16.387], [8.062, 8.702, 11.635], [3.691, 8.46, 20.729], [7.354, 8.408, 20.65], [2.062, 0.606, 15.745], [10.671, 7.113, 15.296], [7.731, 1.996, 14.545], [5.802, 3.522, 15.776], [3.86, 1.019, 15.526], [7.588, 0.518, 12.343], [6.594, 6.768, 14.172], [10.763, 3.202, 20.693], [4.055, 2.021, 17.129], [3.777, 7.55, 17.216], [4.2, 4.168, 16.617]]}, "run_times": ["melt and quench of 2 cells with the learned potential PET-MAD, 64 runs (168 atoms): 2,813 to 6,024 s each on 4 vCPUs (AMD EPYC, Intel Xeon).", "r²SCAN relaxation, 128 runs (168 atoms): 122 to 810 s each on 16 vCPUs (AMD EPYC, Intel Xeon).", "HSE06 single point, 4 runs (168 atoms): 427 to 714 s each on 16 vCPUs (AMD EPYC, Intel Xeon)."]}